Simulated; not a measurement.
{"formula": "Ca4Cu5O10", "space_group": "Cmme", "property": "magnetic ground state among collinear orders", "method": {"name": "r²SCAN", "program": "dft", "known_error": "On insulators without a U in our tests, it told rightly whether a magnet has a net moment or is an antiferromagnet in 124 of 135, missed measured ordered moments by 0.4 μB on average, and gave an order to 9 of 22 that really have none. Its competing phases and elements may have used any of our builds. Put on one zero, their energies agreed within 0.13 meV per atom in nine of ten, but about one magnetic run in fifty ended in another state."}, "notes": ["The moments are spins alone, and a site's is that within a sphere whose radius is about 0.4 of its atom's shortest bond.", "A label such as Cu2 counts that element's sites, in the structure's order."], "caution": "Some of these results are doubtful; see the notes after them.", "values": {"magnetic_order": "antiferromagnetic", "kind_of_order_is_decided_in_this_method": false, "net_moment_μB_per_formula_unit": 0.0, "site_moments_μB": {"Cu2": [0.04, -0.04], "Cu3": [0.59, -0.59], "Cu1": [0.62, -0.62], "O2": [0.1, -0.1], "O3": [0.09, -0.09], "O1": [0.14, -0.14]}, "list_of_orders_from_another_structure_or_filling": [{"order": "spins opposed in none of the Cu–Cu pairs at 2.72 Å, all at 3.36 Å, all at 3.45 Å and all at 5.50 Å", "energy_meV_per_magnetic_atom": -7.8}, {"order": "spins opposed in half of the Cu–Cu pairs at 2.72 Å, none at 3.36 Å, half at 3.45 Å and 3/4 at 5.50 Å", "energy_meV_per_magnetic_atom": -7.2}, {"order": "spins opposed in all of the Cu–Cu pairs at 2.72 Å, all at 3.36 Å, none at 3.45 Å and 3/4 at 5.50 Å", "energy_meV_per_magnetic_atom": -3.2}, {"order": "spins opposed in all of the Cu–Cu pairs at 2.72 Å, none at 3.36 Å, all at 3.45 Å and half at 5.50 Å", "energy_meV_per_magnetic_atom": -2.5}, {"order": "parallel spins", "energy_meV_per_magnetic_atom": 0}]}, "structure": {"cell": {"a": 10.612, "b": 13.743, "c": 6.362}, "sites": [["Ca", "4a", 0.25, 0, 0], ["Ca", "4e", 0.25, 0.25, 0], ["Ca", "8k", 0.25, 0.127, 0.5], ["Cu", "4g", 0, 0.25, 0.2065], ["Cu", "8m", 0, 0.0506, 0.2368], ["Cu", "8m", 0, 0.1517, 0.7157], ["O", "8n", 0.1295, 0.25, 0.6849], ["O", "16o", 0.1174, 0.0446, 0.7289], ["O", "16o", 0.1222, 0.1437, 0.1957]], "relaxed_in": "r²SCAN", "starting_structure": "a calculated one from the Materials Project"}, "ground_state": {"method": "r²SCAN", "program": "dft", "energy_above_hull_meV_per_atom": 5}, "notes_on_the_results": {"notes": ["By their coarse meshes of k-points, the list's energies can be several meV off.", "The runs in the list of orders had another structure, spin state or filling of the orbitals than the ground state, so their energies don't measure the coupling of its spins.", "The crystal's relaxation began in space group Cmce with 38 atoms in the primitive cell, and didn't keep that symmetry.", "The magnetic order is undecided, since the orders that were compared may have ended in different structures or states. The values are for the one that ends lowest. Spins are parallel out to 3.40 Å, and opposed in all of the Cu1–Cu3 pairs at 3.51 Å and in none of the Cu3–Cu3 pairs at 4.99 Å.", "This is the lowest state found from 18 collinear starts. The list's distances and energies, per magnetic atom, are from rougher runs with fewer k-points, on the structure to which parallel spins first relaxed. The order that ends lowest has none at 2.72 Å, none at 3.36 Å, half at 3.45 Å and all at 5.50 Å opposed. With the two compared states relaxed and with the full k-points, this state lies 11.3 meV per magnetic atom below parallel spins. The list leaves out further states, from −1.6 up. The atoms that count as magnetic here are 3/5 of the Cu.", "This order ends lower than any in the list, after a relaxation that shifts atoms by up to 0.17 Å.", "Parallel spins gain 11.0 meV per magnetic atom when they are relaxed from this order's own structure. The comparison of the orders is with that state, on a finer k-mesh than the other final runs', on whose own mesh it lies 11.3 meV per magnetic atom above this one.", "Without a U, the gap in r²SCAN of a compound with moments on an open d shell can be several times too narrow."]}}